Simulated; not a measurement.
{"property": "migration barrier of a dopant or an impurity", "host": "ZnTe", "host_structure": "zinc-blende", "guest": "Pd", "defect": "interstitial Pd", "charge": 0, "unpaired_electrons": 0, "choice_of_charge": "A rough first look in r²SCAN tried the charges +2, +1 and 0, and set aside +2, for which it had no lowest form that held its carriers. This one was taken as the lowest of the rest over part of the gap. It needn't be the stable one at a given Fermi level.", "definition": "The highest point of the lowest path that was found on which the guest can travel without end in at least one direction, counted from the defect's lowest form (a form is a relaxed local minimum), at a fixed charge and spin. As for diffusion in equilibrium, the path needn't pass through that form, though a guest that starts there has to get out of it first. The guest may take a host atom's site while that atom stays beside it (within 3.3 Å for the lowest form, unless the path has a lower one, and about 4.7 Å on the way, or 0.3 Å more in the larger cell). It leaves out the energy to form the defect, and any trapping at others.", "method": "Plane-wave PAW DFT in our DFT code, on the host's r²SCAN lattice, with the supercell fixed and all atoms free. Forms were relaxed from many starts and joined by climbing-image elastic bands, in r²SCAN at 420 eV, in 64 sites with 2×2×2 k-points. The search then went on from its low forms and hops in 128 sites with one mean-value k-point. In all it took 50 relaxations and 17 bands in r²SCAN. r²SCAN's barrier is from single points on the deciding structures, at 520 eV with 2×2×2 k-points. HSE06's adds to each of those the change from r²SCAN to HSE06 in the 64-site cell, where both relaxed the forms and the bands. HSE06 had no search of its own. The barrier has no spin polarisation. Single points at 420 eV, with the searches' k-points, then tested the lowest form and the highest saddle against r²SCAN's triplet and, if that lay under 2.5 eV above, against a start with opposite spins. Warnings about magnetism can come from those. There is no zero-point, thermal, spin–orbit or added dispersion term.", "known_errors": "Against measured barriers of interstitials, r²SCAN missed 13 in covalent semiconductors, mostly silicon, by 0.11 eV on average (at worst 0.75 too low); 5 of H, Li and He in TiO₂, SnO₂ and In₂O₃ by 0.42 eV on average (at worst 1.15 too low); and 10 loosely measured ones, most in nitrides, by 0.43 eV on average (at worst 1.15 too low). HSE06 did about as well. None was of a halogen or in HfO₂, ZrO₂ or Al₂O₃, and a measured barrier can include trapping or be along a harder direction. The search can miss a lower form or path. A second one, with other random starts and twice the effort, moved 3 of 97 barriers by over 0.1 eV. VASP, on the same structures, came within 0.02 eV of 18 r²SCAN barriers of closed-shell defects in hosts with a gap, on average, and 0.11 at worst.", "migration_barrier_eV": {"r2SCAN": 0.25, "HSE06": 0.2}, "r2SCAN_barrier_is_for_travel": "in all three dimensions", "directions": {"about": "These are r²SCAN's as relaxed, and those by extent count from form A. Directions and planes are in the conventional cell, and stand for their equivalents, which together may span more dimensions than one path does. All but the lowest had a lighter search, and so are upper bounds.", "r2SCAN_barriers_by_extent_of_travel_eV": {"in all three dimensions": 0.28}}, "path": {"about": "Structures and energies here are r²SCAN's as relaxed, before the final single points, and energies count from form A. A letter stands for all of a form's copies by symmetry, and a hop may be taken either way. Up to five of the lowest forms are listed, with those on the path. Other atoms than those named may lie well off their sites.", "forms": {"A": {"r2SCAN_energy_eV": 0.0, "is": "Pd between the sites. Nearest to the guest are 3 Zn at 2.55 to 2.56 Å and 3 Te at 2.72 Å."}}, "hops": [{"hop": 1, "between": ["A", "A"], "largest_moves": "Pd by 2.5 Å", "r2SCAN_energies_along_it_eV": [0.0, 0.06, 0.2, 0.28, 0.2, 0.09, 0.04], "is_the_highest": true}, {"hop": 2, "between": ["A", "A"], "largest_moves": "Pd by 1.8 Å", "r2SCAN_energies_along_it_eV": [0.0, 0.08, 0.18, 0.1, 0.04]}], "a_sequence_of_hops_that_repeats": [1, 2], "at_the_highest_saddle": "Nearest to the guest are 4 Te at 2.61 to 2.94 Å, 3 Zn at 2.64 to 2.84 Å and 1 Zn at 3.21 Å."}, "r2SCAN_as_relaxed_by_sites_in_the_supercell_eV": {"64": 0.25, "128": 0.28, "64, for the larger cell's form and saddle": 0.25}, "structures": {"about": "The cells are the host's r²SCAN ones. The atoms are those within 4.5 Å of the guest, in Å from it, as r²SCAN relaxed them. The saddle needn't lie beside the lowest form.", "space_group": "F-43m (216)", "conventional_cell_ang": [[6.114, 0.0, 0.0], [0.0, 6.114, 0.0], [0.0, 0.0, 6.114]], "supercell_ang": [[0.0, 12.227, 12.227], [12.227, 0.0, 12.227], [12.227, 12.227, 0.0]], "lowest_form": ["Pd 0.00 0.00 0.00", "Zn -2.20 0.91 0.91", "Zn 0.92 -2.21 0.91", "Zn 0.92 0.91 -2.21", "Te -0.66 -0.67 2.55", "Te -0.66 2.55 -0.67", "Te 2.55 -0.66 -0.66", "Zn -2.13 -2.14 -2.14", "Te -3.71 -0.64 -0.64", "Te -0.63 -3.72 -0.64", "Te -0.63 -0.64 -3.72", "Te 2.40 2.40 2.40", "Zn 0.90 3.98 0.90", "Zn 0.90 0.90 3.98", "Zn 3.98 0.90 0.90"], "highest_saddle": ["Pd 0.00 0.00 0.00", "Te 1.48 1.64 1.40", "Zn -0.20 -0.07 2.63", "Zn 2.69 -0.08 -0.27", "Te -1.85 -1.71 1.20", "Zn -0.20 2.82 -0.27", "Te 1.26 -1.69 -1.91", "Te -1.80 1.38 -1.87", "Zn -0.28 -3.18 -0.34", "Zn -3.34 -0.15 -0.34", "Zn -0.27 -0.15 -3.42"]}, "warnings_in_any_run_including_those_set_aside": {"cutoff_below_recommended": "The cutoff of 420 eV is below the recommended 500 eV.", "lost_moment": "An atom or the cell lost its initial magnetic moment.", "neb_end_point": "The last end point is roughly 0.004 eV above its minimum, with a residual force of 0.0293 eV/Å, so the barrier from this end point is underestimated."}, "run_times": ["a first look at one charge, with several r²SCAN relaxations side by side, in our DFT code (65 atoms): 1,347 s on 16 vCPUs (AMD EPYC).", "a stretch of the search, which is many r²SCAN relaxations and elastic bands, in our DFT code, 3 runs (65 to 129 atoms): 1,836 to 6,486 s each on 16 vCPUs (AMD EPYC).", "r²SCAN single point, in our DFT code, 2 runs (65 atoms): 69 to 108 s each on 16 vCPUs (AMD EPYC).", "r²SCAN single point, at the higher cutoff and on the finer mesh, in our DFT code, 3 runs (129 atoms): 232 to 272 s each on 16 vCPUs (AMD EPYC).", "relaxations in r²SCAN and then in HSE06, in our DFT code (65 atoms): 425 s on 16 vCPUs (AMD EPYC).", "elastic bands in r²SCAN and then in HSE06, with their ends' relaxations, in our DFT code, 2 runs (65 atoms): 801 to 975 s each on 32 vCPUs (AMD EPYC).", "HSE06 single point, in our DFT code (65 atoms): 334 s on 16 vCPUs (AMD EPYC).", "r²SCAN single points that test a closed shell against spin-polarised states, in our DFT code (129 atoms): 634 s on 16 vCPUs (AMD EPYC).", "r²SCAN and HSE06 single points that test a closed shell against spin-polarised states, in our DFT code, 2 runs (65 atoms): 2,450 to 2,533 s each on 16 vCPUs (AMD EPYC)."]}